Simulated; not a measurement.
{"formula": "CuIr2S4", "space_group": "Fd-3m", "property": "phonon-limited electrical resistivity", "method": {"name": "Harmonic phonons and their coupling to the electrons by linear response in r²SCAN, without spin–orbit coupling, and then the Boltzmann equation, whose result our own script scales to the converged plasma energy", "program": "dft", "known_error": "In our tests it gave 0.35 to 1.6 times the measured resistivities of 37 compounds, and typically 0.85 times."}, "notes": ["The mesh of phonons stands for a supercell 14 Å wide. The electrons' smearing of 0.4 eV, with which the phonons were calculated, can hide a weak charge-density wave. For the sums over the Fermi surface, the phonons and their coupling were interpolated onto a much denser mesh.", "Spin–orbit coupling is left out, which may matter with Ir.", "In our tests on 20 superconductors, λ in r²SCAN was typically 1.5 times the value inferred from experiment."], "caution": "Some of these results are doubtful; see the notes after them.", "structure": {"origin_choice": 2, "cell": {"a": 9.856}, "sites": [["Cu", "8a", 0.125, 0.125, 0.125], ["Ir", "16d", 0.5, 0.5, 0.5], ["S", "32e", 0.2599, 0.2599, 0.2599]], "relaxed_in": "r²SCAN", "starting_structure": "a measured one from the Crystallography Open Database"}, "values": {"resistivity_300K_microohm_cm": 140, "resistivity_rise_300K_percent_per_K": 0.37, "resistivity_77K_microohm_cm": 23, "resistivity_of_8nm_wire_along_best_of_three_axes_300K_microohm_cm": 170, "current_weighted_mean_free_path_300K_nm": 1.8, "drude_lifetime_300K_fs": 6.6, "electronic_thermal_conductivity_by_wiedemann_franz_300K_W_per_m_K": 5.1, "plasma_energy_eV": 2.3, "root_mean_square_fermi_speed_1e6_m_per_s": 0.26, "states_of_both_spins_at_fermi_level_per_eV_per_atom": 0.5, "electron_phonon_coupling_lambda": 0.59, "transport_electron_phonon_coupling": 0.6, "phonon_energy_below_which_half_of_the_transport_coupling_lies_meV": 13, "phonon_energy_below_which_half_of_the_resistivity_at_77K_lies_meV": 11}, "ground_state": {"method": "r²SCAN", "program": "dft", "energy_above_hull_meV_per_atom": 0, "magnetic_order": "none"}, "notes_on_the_results": {"notes": ["The density of states is averaged over much less than 0.1 eV, and a mean over that range differs from it.", "In μΩ cm, the resistivity is 1207 times the transport coupling, λ_tr, over the square of the plasma energy in eV, times 0.94 for how fully 300 K excites the phonons, and times 1.08 for the rest: the current favours the states that scatter least, and the bands change within kT of the Fermi level. The rise with temperature and the value at 77 K are by Ziman's formula, which at 77 K lay 10 to 80% above the full Boltzmann equation in our tests.", "The mean free path is so short that a real crystal's resistivity would begin to saturate, below the value given. The wire is a square one along an edge of the cubic cell, whose walls scatter every electron diffusely. Wires in other directions may differ: in our two tests on cubic metals, they gave up to 7% more in NiAl, and about twice as much in ReO₃.", "The mean free path isn't scaled to the converged plasma energy, and its convergence with the mesh for the Fermi surface wasn't checked. With an eighth of the points on the mesh for the Fermi surface, the resistivity comes out 12% higher, and the wire's differs by 1%. That is usually mostly the coarser mesh's own error, and no error bar. The full mesh's density of states is within 3% of the converged one. The phonons' own mesh wasn't refined."]}, "run_times": {"this_property": ["r²SCAN single point, 2 runs (14 atoms): 8 s (4×4×4 k-mesh) and 12 s (7×7×7 k-mesh) on 4 vCPUs (AMD EPYC).", "r²SCAN relaxation (14 atoms, 6×6×6 k-mesh, 3 steps): 8 s on 16 vCPUs (AMD EPYC).", "r²SCAN DFPT electron–phonon coupling with its ground state, Boltzmann resistivity and Eliashberg equations (14 atoms, 4×4×4 k-mesh, 2×2×2 q-mesh, 12×12×12 fine k- and q-mesh): 41 min on 16 vCPUs (AMD EPYC).", "Together these used 11 vCPU-hours."]}}